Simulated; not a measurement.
{"formula": "MgSnP2", "space_group": "I-42d", "property": "point defect", "of": {"defect": "Li on Mg's site"}, "method": {"name": "HSE06 supercell at one k-point, with the atoms held where r²SCAN left them after a search in PBEsol, and corrected for its size", "program": "VASP 6.6.1, with our DFT code for the band gap and the permittivities, and pydefect 0.10.1 for the correction", "known_error": "Only two deep acceptors' levels were checked, which were 0.06 and 0.13 eV deeper than measured."}, "notes": ["Charges from +3 to −1 were calculated, in a supercell of 48 atoms whose images lie 11.0 Å apart. There, at one mean-value k-point, away from Γ, VASP relaxed 16 defect structures with PBEsol, and then, with r²SCAN, the best at each charge that the defect held. A relaxation stops, often at its first step in the second functional, once it is predicted to gain under 4 meV more in the first or 8 meV in the second, and that gain is counted. One that runs out of steps may have up to 50 meV left. The size correction (after Kumagai and Oba) uses a static permittivity of 10.4 to 11.1 by axis.", "VASP then ran HSE06 on four of the defect's structures and on the perfect cell, with the atoms held. Those are the states that were stable in r²SCAN or might become so, and the hybrid hasn't tested any other charge. The valence-band top is the perfect cell's highest level, moved by r²SCAN's step from its k-point to the true top, and the gap of 2.1 eV is HSE06's by our DFT code. These values leave out spin–orbit coupling, which hardly changes the ground state's gap.", "Only the nearest neighbours are listed, so longer bonds may be left out.", "The remaining notes are on the crystal's structure and ground state.", "The gap in r²SCAN is typically 20 to 30% too narrow, by our tests."], "caution": "Some of these results are doubtful; see the notes after them.", "structure": {"cell": {"a": 5.901, "c": 11.496}, "sites": [["Mg", "4a", 0, 0, 0], ["Sn", "4b", 0, 0, 0.5], ["P", "8d", 0.2537, 0.25, 0.125]], "relaxed_in": "r²SCAN", "starting_structure": "a calculated one from the Materials Project"}, "values": {"host_band_gap_eV": 2.09, "stable_charges": [0, -1], "transition_levels": [{"charges": "0/-1", "above_valence_band_eV": null, "below_conduction_band_eV": null}]}, "ground_state": {"method": "r²SCAN", "program": "our DFT code", "energy_above_hull_meV_per_atom": 0, "magnetic_order": "none"}, "notes_on_the_results": {"notes": ["A carrier is widely spread in the hybrid. In so small a cell its exchange with itself and the size correction then make its level too deep, so that isn't settled. In our tests such acceptors came out 0.15 to 0.35 eV deeper than measured.", "As the Fermi level rises through the gap, the defect's charge goes from 0 to −1. (0/−1) isn't settled, and came out 0.20 eV above the valence-band top and 1.89 eV below the conduction-band bottom. No positive state was found to be stable in the gap (though the crossing (+2/0) lies only 0.10 eV inside the valence band).", "Counting from the valence-band top, the study from r²SCAN's energies, in the same gap, has (0/−1) at 0.09 eV.", "At a charge of −1, it has 4 P at 2.47 Å, where Mg had 4 P at 2.55 Å. At a charge of 0, with one unpaired electron and 43% of the atoms' spin on five P, it has 4 P at 2.45 to 2.49 Å, where Mg had 4 P at 2.55 Å.", "At a charge of 0 a carrier has a wide orbital, which in so small a cell gains up to 0.11 eV too much by exchange with itself, so it may be bound that much less."]}, "run_times": {"this_property": ["Our DFT code, r²SCAN single point (8 atoms, 75 k-points): 9 s on 4 vCPUs (Intel Xeon Platinum 8488C).", "Our DFT code, HSE06 single point with band energies (8 atoms, 75 k-points, bands at 3 k-points): 26 s on 16 vCPUs (AMD EPYC).", "Our DFT code, r²SCAN single point with band energies (8 atoms, 5×5×5 k-mesh, bands at 4 k-points): 4 s on 4 vCPUs (AMD EPYC 9R45).", "Our DFT code, r²SCAN DFPT Γ-point phonons, permittivity and Born charges with their ground state (8 atoms, 75 k-points, 7×7×7 k-mesh for the density and further k-points of its own for the field's response): 73 s on 4 vCPUs (Intel Xeon 6975P-C).", "pydefect, finite-size charge corrections, 21 runs: 2 to 5 s each on 4 vCPUs (Intel Xeon), summing to 64 s.", "Its runs, timed or not, include those on the perfect crystal, and the semilocal search for the defect's structures."]}}